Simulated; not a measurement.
{"formula": "AgMnInTe3", "space_group": "Cm", "property": "shifts of the vibrations at Γ with pressure", "method": {"name": "harmonic modes at Γ, from force constants by displacements in r²SCAN+rVV10, in cells with 2% less and more volume, with the shape and atoms relaxed, in the same magnetic order", "program": "The DFT code, with our own scripts for the modes and their slopes", "known_error": "We haven't tested a magnet's slopes against measurement, but in 14 insulators without moments, half of 62 measured slopes, all under 10 cm⁻¹ per GPa, were met within 0.4."}, "notes": ["A Grüneisen parameter is −d ln ν/d ln V, and a slope is that times the frequency over the bulk modulus, both at zero pressure and 0 K.", "Under 50 cm⁻¹ neither a Grüneisen parameter nor a slope counts as a value, since a small error in the forces can change them much.", "In our tests, two codes' Grüneisen parameters differed by up to 0.15 for lines above 170 cm⁻¹, and mostly by up to 0.4 for those from 90 to 150, and none under 90 was compared. For a line near 90 cm⁻¹ that pressure softens fast, they were −5.9 and −4.4.", "Polar modes are taken at their transverse frequencies.", "The magnetic order lowers the symmetry, and so splits some lines. Their means are given.", "The cell's angles change too, so the axes' changes needn't add up to the volume's.", "The values leave out spin–orbit coupling.", "The remaining notes are on the crystal's structure and ground state.", "Without a U, the gap in r²SCAN+rVV10 of a compound with moments on an open d shell can be several times too narrow.", "r²SCAN+rVV10 can choose the wrong magnetic order, or give one to a crystal that really has none."], "caution": "Some of these results are doubtful; see the notes after them.", "structure": {"cell": {"a": 14.939, "b": 4.511, "c": 6.404, "beta": 115.21}, "sites": [["Ag", "2a", 0, 0, 0], ["Mn", "2a", 0.3362, 0, 0.3369], ["In", "2a", 0.6657, 0, 0.6827], ["Te", "2a", 0.17, 0, 0.4168], ["Te", "2a", 0.4946, 0, 0.7472], ["Te", "2a", 0.8357, 0, 0.1008]], "relaxed_in": "r²SCAN+rVV10", "starting_structure": "a calculated one, made by putting other elements into a structure from the Materials Project or the Crystallography Open Database and relaxing it with the learned potential PET-OMat"}, "values": {"highest_mode_slope_cm-1_per_GPa": 7.5, "highest_mode_gruneisen_parameter": 1.62, "least_gruneisen_parameter_of_modes_from_50_cm-1": -0.9, "modes": [{"frequency_cm-1": 28, "symmetry": "A″", "allowed_in": "Raman and infrared", "gruneisen_parameter": null, "slope_cm-1_per_GPa": null, "kinetic_energy_and_motion": "Te 48%, Ag 37%"}, {"frequency_cm-1": 44, "symmetry": "A″", "allowed_in": "Raman and infrared", "gruneisen_parameter": null, "slope_cm-1_per_GPa": null, "kinetic_energy_and_motion": "Te 55%, In 28%, Mn 17%"}, {"frequency_cm-1": 51, "symmetry": "A′", "allowed_in": "Raman and infrared", "gruneisen_parameter": -0.6, "slope_cm-1_per_GPa": -0.7, "kinetic_energy_and_motion": "Ag 39%, Te 38%, In 15%"}, {"frequency_cm-1": 56, "symmetry": "A′", "allowed_in": "Raman and infrared", "gruneisen_parameter": -0.9, "slope_cm-1_per_GPa": -1.1, "kinetic_energy_and_motion": "Te 43%, Ag 27%, In 19%"}, {"frequency_cm-1": 106, "symmetry": "A′", "allowed_in": "Raman and infrared", "gruneisen_parameter": 1.5, "slope_cm-1_per_GPa": 3.6, "kinetic_energy_and_motion": "Te 66%, Ag 21%"}, {"frequency_cm-1": 112, "symmetry": "A′", "allowed_in": "Raman and infrared", "gruneisen_parameter": 2.2, "slope_cm-1_per_GPa": 5.6, "kinetic_energy_and_motion": "Ag 40%, Te 40%"}, {"frequency_cm-1": 120, "symmetry": "A′", "allowed_in": "Raman and infrared", "gruneisen_parameter": 2.2, "slope_cm-1_per_GPa": 6.0, "kinetic_energy_and_motion": "Te 62%, Ag 34%"}, {"frequency_cm-1": 129, "symmetry": "A′", "allowed_in": "Raman and infrared", "gruneisen_parameter": 1.4, "slope_cm-1_per_GPa": 4.3, "kinetic_energy_and_motion": "Te 94%"}, {"frequency_cm-1": 136, "symmetry": "A″", "allowed_in": "Raman and infrared", "gruneisen_parameter": 2.1, "slope_cm-1_per_GPa": 6.5, "kinetic_energy_and_motion": "Te 52%, Ag 45%"}, {"frequency_cm-1": 148, "symmetry": "A″", "allowed_in": "Raman and infrared", "gruneisen_parameter": 1.7, "slope_cm-1_per_GPa": 5.7, "kinetic_energy_and_motion": "Te 55%, In 44%; stretches In–Te"}, {"frequency_cm-1": 166, "symmetry": "A′", "allowed_in": "Raman and infrared", "gruneisen_parameter": 1.2, "slope_cm-1_per_GPa": 4.6, "kinetic_energy_and_motion": "In 54%, Te 38%; stretches In–Te"}, {"frequency_cm-1": 178, "symmetry": "A′", "allowed_in": "Raman and infrared", "gruneisen_parameter": 1.23, "slope_cm-1_per_GPa": 5.1, "kinetic_energy_and_motion": "In 52%, Te 40%; stretches In–Te"}, {"frequency_cm-1": 182, "symmetry": "A′", "allowed_in": "Raman and infrared", "gruneisen_parameter": 1.9, "slope_cm-1_per_GPa": 8.0, "kinetic_energy_and_motion": "Mn 61%, Te 35%; stretches Mn–Te"}, {"frequency_cm-1": 194, "symmetry": "A″", "allowed_in": "Raman and infrared", "gruneisen_parameter": 2.06, "slope_cm-1_per_GPa": 9.3, "kinetic_energy_and_motion": "Mn 68%, Te 32%; stretches Mn–Te"}, {"frequency_cm-1": 201, "symmetry": "A′", "allowed_in": "Raman and infrared", "gruneisen_parameter": 1.62, "slope_cm-1_per_GPa": 7.5, "kinetic_energy_and_motion": "Mn 70%, Te 29%; stretches Mn–Te"}], "bulk_modulus_GPa": 43, "percent_change_of_axes_for_1_percent_of_volume": {"a": 0.34, "b": 0.34, "c": 0.33}}, "ground_state": {"method": "r²SCAN+rVV10", "program": "dft", "energy_above_hull_meV_per_atom": 21, "magnetic_order": "antiferromagnetic"}, "notes_on_the_results": {"notes": ["Those differ slightly, which adds to the error of any difference between the runs, and can by itself fail a check.", "A separate calculation of its harmonic spectrum, by frozen waves, found no imaginary mode at its own wavevectors."]}, "run_times": {"this_property": ["r²SCAN+rVV10 relaxation in a fixed cell, 9 runs (12 atoms, 100 k-points, spin-polarised): from 32 s (1 step) to 75 s (5 steps) on 16 vCPUs (AMD EPYC), summing to 8.9 min.", "r²SCAN+rVV10 finite-difference Γ-point phonons with their ground state, 3 runs (12 atoms, spin-polarised): from 16 min (60 k-points) to 26 min (280 k-points) on 16 vCPUs, summing to 60 min.", "r²SCAN+rVV10 finite-difference Γ-point phonons with their ground state (12 atoms, 280 k-points, spin-polarised): 3.4 h on 16 vCPUs (Intel Xeon).", "Together these used 73 vCPU-hours."]}}